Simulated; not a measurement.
{"formula": "Cr4Pt15Cu", "space_group": "P4/mmm", "property": "Bader charges", "method": {"name": "r²SCAN, with Bader's analysis of the density", "program": "our DFT code", "known_error": "In our tests on over 100 crystals, our DFT code's and VASP's mean charges of an element differed by 0.01 e in the median, and by about 0.3 e at most, in perchlorates, where our DFT code's match a calculation with all the electrons."}, "notes": ["Sites are numbered by element in the order of the structure's list, and are given only where an element's atoms differ by 0.05 e or more.", "A Bader charge is not an oxidation state: in a salt it's usually smaller, and in an alloy it also counts how the atoms share the space.", "Our own script averages the atoms' charges, and gives any maximum of the density on a bond between two like atoms of a non-metal or metalloid to those atoms.", "Electrons between the atoms, as in an electride, count as an atom's unless the density has a maximum there.", "The values leave out spin–orbit coupling.", "The remaining notes are on the crystal's structure and ground state.", "r²SCAN puts the magnetic metals Cr, Fe and Co too low in energy beside many of their compounds, so one that has been made can seem unstable, most of all where that element is among its competing phases.", "r²SCAN can give a metal moments that are too large, or that the real one lacks, and can choose the wrong order."], "structure": {"cell": {"a": 3.899, "c": 19.446}, "sites": [["Cr", "2g", 0, 0, 0.1979], ["Cr", "2g", 0, 0, 0.3993], ["Pt", "1c", 0.5, 0.5, 0], ["Pt", "2e", 0, 0.5, 0.5], ["Pt", "2h", 0.5, 0.5, 0.1986], ["Pt", "2h", 0.5, 0.5, 0.3994], ["Pt", "4i", 0, 0.5, 0.0988], ["Pt", "4i", 0, 0.5, 0.2988], ["Cu", "1a", 0, 0, 0]], "relaxed_in": "r²SCAN", "starting_structure": "a guess, made by putting other elements into another crystal's structure, and relaxing or resizing it with learned potentials"}, "values": {"mean_charges_e": {"Cr": 1.2, "Pt": -0.35, "Cu": 0.48}, "charges_of_unlike_sites_e": {"Pt1": -0.18, "Pt2": -0.39, "Pt3": -0.38, "Pt4": -0.4, "Pt5": -0.29, "Pt6": -0.4}, "mean_basin_volumes_Å3": {"Cr": 9.4, "Pt": 16.5, "Cu": 10.0}}, "ground_state": {"method": "r²SCAN", "program": "our DFT code", "energy_above_hull_meV_per_atom": 2, "magnetic_order": "antiferromagnetic"}, "run_times": {"this_property": ["Our DFT code, r²SCAN single point with Bader charges (40 atoms, 392 k-points, spin-polarised): 11 min on 16 vCPUs (Intel Xeon)."]}}